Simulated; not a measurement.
{"formula": "Ag2GeTe2S", "space_group": "Cmc2_1", "property": "point defect", "of": {"defect": "Te on S's site"}, "method": {"name": "r²SCAN+rVV10 supercell at one k-point, searched from several starting structures in PBEsol, corrected for its size, and set against HSE06's band edges", "program": "VASP 6.6.1, with our DFT code for the band edges and the permittivity, and pydefect 0.10.1 for the correction"}, "notes": ["The remaining notes are on the crystal's structure and ground state.", "r²SCAN+rVV10 puts Cu's and Ag's filled d levels too high, so such a compound's gap is typically 0.6 to 1.1 eV too narrow, and can close."], "caution": "Some of these results are doubtful; see the notes after them.", "values": {"host_band_gap_eV": 0.68, "stable_charges": [0, -1], "transition_levels": [{"charges": "0/-1", "above_valence_band_eV": 0.63, "below_conduction_band_eV": 0.05}], "formation_energy_with_fermi_level_at_valence_band_top_eV": {"0": -0.11, "-1": 0.53, "-2": 1.67}, "formation_energy_with_fermi_level_in_mid_gap_eV": -0.11, "growth_for_these_energies": {"favours_the_defect": "most", "chemical_potentials_from_elements_at_0_K_eV": {"Te": 0.0, "S": -0.53}, "in_equilibrium_with": ["the phases into which the crystal would decompose, in its place", "elemental Te", "solid GeS₂ from the Materials Project", "solid GeTe from Alexandria"]}, "unpaired_electrons": {"0": 0, "-1": 1}}, "structure": {"cell": {"a": 13.102, "b": 7.352, "c": 6.824}, "sites": [["Ag", "8b", 0.1386, 0.1679, 0], ["Ge", "4a", 0, 0.355, 0.4977], ["Te", "8b", 0.1633, 0.1932, 0.3988], ["S", "4a", 0, 0.3616, 0.8517]], "relaxed_in": "r²SCAN+rVV10", "starting_structure": "a calculated one from the Alexandria database"}, "ground_state": {"method": "r²SCAN+rVV10", "program": "our DFT code", "energy_above_hull_meV_per_atom": 59, "magnetic_order": "none"}, "notes_on_the_results": {"notes": ["Its formation energy is below zero at every Fermi level, so either the crystal takes up this defect in bulk, or a competing phase that would limit it isn't listed.", "Charges from +2 to −2 were calculated, in a supercell of 48 atoms whose images lie 10.0 Å apart. There, at one mean-value k-point, away from Γ, VASP relaxed 16 defect structures with PBEsol, and then, with r²SCAN+rVV10, the best at each charge that the defect held. A relaxation stops, often at its first step in the second functional, once it is predicted to gain under 4 meV more in the first or 8 meV in the second, and that gain is counted. One that runs out of steps may have up to 50 meV left. The size correction (after Kumagai and Oba) uses a static permittivity of 12.4 to 16.2 by axis, from our DFT code's perturbation theory with r²SCAN. That functional gives this crystal a direct gap of only 0.48 eV, so the permittivity is a rough one, from a coarse k-mesh that avoids the points of high symmetry.", "Aligned by the mean electrostatic potential, HSE06's valence-band top lies 0.29 eV below r²SCAN+rVV10's, and its conduction-band bottom 0.16 eV above r²SCAN+rVV10's, whose gap is 0.23 eV with the supercell's settings. These values leave out spin–orbit coupling, which narrows the ground state's gap by 0.03 eV. Unless it is said below, a deep level stays put while those edges move, so its depth changes by that edge's shift.", "At a charge of 0, it has 2 Ge at 2.64 to 2.70 Å and 2 Ag at 2.71 Å, where S had 2 Ge at 2.31 to 2.42 Å and 2 Ag at 2.52 Å, and lies 0.3 Å off the site. At a charge of −1, with one unpaired electron and 49% of the atoms' spin on one Ge, one S and one Te, it has 2 Ge at 2.65 to 2.72 Å and 2 Ag at 2.73 Å, where S had 2 Ge at 2.31 to 2.42 Å and 2 Ag at 2.52 Å, and lies 0.3 Å off the site.", "At a charge of −2 it or the atoms near it can rearrange, but the best such structure that was found misses being stable by 0.46 eV where it comes nearest: it has 2 Ge at 2.65 Å and 2 Ag at 2.75 Å, where S had 2 Ge at 2.31 to 2.42 Å and 2 Ag at 2.52 Å.", "These energies put the crystal 59 meV per atom above its competing phases of other formulas, so it is taken as level with them, which narrows the chemical potentials' range or fixes them.", "With the Fermi level less than 0.16 eV below the conduction-band bottom its energy is below zero, so it would form until it had pushed the Fermi level back. No growth is in equilibrium with so unstable a crystal. Its own atoms' chemical potentials are on average 0.06 eV higher than those that are used, and one element's may be many times that, which would shift the formation energies, but not the levels.", "The level (0/−1) lies inside r²SCAN's own conduction band, and would leave the gap if it moved with that edge to HSE06's. The level (0/−1) lies so near the conduction-band bottom that the charge −1 may not be stable. An electron that might trap itself beside it wasn't sought. Only the nearest neighbours are listed, so longer bonds may be left out."], "on_the_method": {"known_error": "This sort of defect wasn't checked systematically, but donors' levels deeper than 0.1 eV were 0.4 eV from measured ones on average, and anion vacancies' 0.6 eV; formation energies were 0.5 eV off for Schottky and Frenkel pairs, nearly all in halides, and a like calculation of neutral oxygen vacancies was 0.8 eV off."}}, "run_times": {"this_property": ["Our DFT code, r²SCAN single point, 2 runs (12 atoms): 17 s (36 k-points) and 28 s (120 k-points) on 4 vCPUs (AMD EPYC).", "Our DFT code, r²SCAN single point with band energies, 2 runs (12 atoms, 72 k-points): 29 s (bands at 22 k-points) and 3.0 min (bands at 86 k-points) on 4 vCPUs (AMD EPYC).", "Our DFT code, HSE06 single point with band energies, 2 runs (12 atoms, 48 k-points): 3.8 min (bands at 4 k-points) and 3.8 min (bands at 5 k-points) on 16 vCPUs (AMD EPYC).", "Our DFT code, HSE06 single point (12 atoms, 48 k-points): 2.4 min on 16 vCPUs (AMD EPYC).", "Our DFT code, r²SCAN single point with band energies (12 atoms, 64 k-points, bands at 4 k-points): 19 s on 4 vCPUs (AMD EPYC).", "Our DFT code, r²SCAN DFPT permittivity and Born charges with their ground state (12 atoms, 36 k-points): 4.6 min on 16 vCPUs (AMD EPYC).", "Our DFT code, r²SCAN DFPT Γ-point phonons with their ground state (12 atoms, 36 k-points): 36 min on 16 vCPUs (AMD EPYC).", "pydefect, finite-size charge corrections, 15 runs: 2 to 3 s each on 4 vCPUs, summing to 38 s.", "Its runs, timed or not, include those on the perfect crystal, and any on an element, but not those behind its hull of competing phases."]}}